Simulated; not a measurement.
{"material": "amorphous Zr₇₂Hf₁₄Al₇Ba₇ oxide", "family": "amorphous high-κ oxides", "design": {"base": "Zr", "second": "Al", "second_percent": 7, "third": "Hf", "third_percent": 14, "fourth": "Ba", "fourth_percent": 7, "nitrogen": 0}, "nominal_atomic_percent": {"Al": 2.42, "Ba": 2.42, "Hf": 4.84, "O": 65.46, "Zr": 24.87}, "method": "One cell of this glass, which learned potentials quenched from the melt and DFT then relaxed. One cell's values scatter about the glass's. Springs kept the hot anions from pairing. So fast a quench leaves more disorder than a real glass has, and the composition may really crystallise or unmix. VASP then calculated the cells in r²SCAN+rVV10 at one k-point, without spin. A cell counts as relaxed if no force is over 0.15 eV/Å. A learned potential proposes how the ions follow a strain or a field, and directions in which it slides are pinned. That can leave one cell's modulus a fifth too high. The moduli are Voigt's averages, an upper bound. Neighbours are counted within 1.32 times the cation's usual distance to its three nearest anions, and their means are over the cations. The mean bond length averages each kind of bond's median. The formation energy is from the elements' crystals and molecules, whose runs had their own cutoff and k-meshes, with no correction. The electrons' responses are plain r²SCAN's. The spectrum is of independent electrons on a finer mesh, with the empty bands raised by HSE06's shift. Tauc's line is fitted where α is 30,000 to 200,000 per cm, and no gap is given where it ends well below the cells' lowest transitions. The index is at 633 nm, from ε∞ in a finite field, with that spectrum's dispersion.", "check_against_measurements": {"summary": "Against measurements on dense films and bulk glasses of oxides and oxynitrides, this method's mean error, and its root-mean-square error in a change, were: density 1% low and 5% (45 cases); Young's modulus 18% low and 21% (29 cases); index 1% high and 3% (34 cases); dielectric constant κ 3% low and 37% (76 cases); Tauc gap 13% low and 23% (31 cases, and 1 with no value). Over amorphous materials of all sorts, they were 1% high and 2% for 50 bond lengths, and 1% high and 13% for 53 coordination numbers. No formation energy or thermal conductivity was compared.", "properties": {"density": {"bar": "met", "least_change_taken_as_resolved": "12%"}, "Young's modulus": {"bar": "missed, with an error in a change of 21% (23% among films), against a bar of 11% and 64% for predicting no change", "least_change_taken_as_resolved": "26%"}, "refractive index": {"bar": "missed, with an error in a change of 4.1% among films, against a bar of 3.5% and 19% for predicting no change", "least_change_taken_as_resolved": "7%"}, "dielectric constant κ": {"bar": "missed, with an error in a change of 37% (45% among films), against a bar of 15% and 90% for predicting no change", "least_change_taken_as_resolved": "57%"}, "Tauc gap": {"bar": "missed, with an error in a change of 23%, against a bar of 9% and 39% for predicting no change", "least_change_taken_as_resolved": "26%"}, "mean bond length": {"bar": "missed, with an error in a change of 2.7% among films, against a bar of 2% and 22% for predicting no change", "least_change_taken_as_resolved": "4%"}, "mean coordination number": {"bar": "missed, with an error in a change of 13% (15% among films), against a bar of 10% and 69% for predicting no change", "least_change_taken_as_resolved": "17%"}}}, "known_limit": "In the comparison with measurements, five of nine films with much La or Zr had a calculated κ of 1.6 to 1.8 times the measured one, though two of LaLuO₃ had a third too little. So a rise in κ that comes from adding either may not be real.", "atoms_in_the_cell": {"Al": 2, "Ba": 3, "Hf": 5, "O": 66, "Zr": 25}, "density_g_per_cm3": 5.837, "youngs_modulus_gpa": 119.61, "mean_coordination": 6.6, "mean_bond_length_angstrom": 2.21, "formation_energy_ev_per_atom": -3.636, "bulk_modulus_gpa": 114.42, "shear_modulus_gpa": 45.11, "failures": [], "structure_from_the_learned_potential": {"cubic_cell_side_angstrom": 11.012, "positions_angstrom": {"Al": [[3.544, 9.489, 5.764], [1.431, 1.824, 2.791]], "Ba": [[2.865, 4.741, 2.999], [5.683, 1.458, 7.618], [0.804, 9.438, 2.737]], "Hf": [[9.911, 9.969, 7.351], [2.345, 9.835, 9.189], [10.702, 4.593, 4.651], [4.218, 0.795, 3.818], [9.59, 0.439, 4.596]], "O": [[0.563, 3.418, 3.251], [1.876, 0.413, 7.845], [2.655, 0.258, 2.468], [10.143, 6.581, 5.415], [0.039, 5.565, 7.69], [7.934, 10.143, 0.253], [8.561, 2.122, 0.486], [2.781, 2.704, 7.181], [0.608, 8.84, 7.877], [5.08, 4.055, 1.431], [5.149, 1.145, 1.765], [10.55, 9.167, 5.416], [8.292, 1.506, 5.852], [4.623, 9.711, 4.279], [2.253, 8.496, 5.091], [9.554, 4.944, 2.984], [1.094, 8.927, 10.574], [7.364, 3.339, 2.405], [3.166, 8.438, 1.821], [1.445, 5.538, 5.239], [9.058, 4.137, 5.808], [10.966, 2.479, 9.029], [9.51, 7.633, 2.903], [0.572, 0.757, 4.194], [1.926, 4.237, 9.159], [8.589, 1.03, 8.287], [5.366, 7.585, 6.682], [3.383, 0.242, 5.674], [9.136, 6.142, 9.612], [0.972, 6.745, 2.078], [10.642, 0.664, 6.521], [1.82, 0.517, 10.375], [5.963, 8.916, 1.183], [0.49, 6.411, 10.485], [8.89, 10.103, 3.274], [6.335, 10.041, 8.273], [2.991, 5.525, 0.536], [0.453, 3.192, 6.164], [2.165, 6.721, 7.542], [9.178, 7.933, 7.851], [9.153, 2.157, 3.724], [0.008, 1.397, 1.698], [5.804, 1.735, 4.512], [3.362, 8.029, 9.826], [4.118, 10.515, 10.235], [3.495, 9.181, 7.516], [6.67, 7.93, 9.588], [8.187, 9.644, 6.198], [6.443, 3.966, 10.394], [10.276, 4.358, 0.511], [7.683, 6.874, 5.869], [6.53, 3.575, 6.518], [9.863, 10.038, 9.389], [4.055, 5.241, 6.797], [7.5, 6.365, 1.032], [3.874, 2.376, 10.029], [4.887, 6.384, 2.941], [6.573, 4.887, 4.346], [9.59, 8.074, 0.506], [6.615, 0.957, 10.231], [9.063, 4.009, 8.416], [2.76, 2.194, 4.185], [7.011, 8.128, 3.457], [7.081, 5.91, 7.935], [4.909, 5.816, 9.465], [2.473, 2.615, 1.404]], "Zr": [[7.062, 8.347, 7.524], [7.371, 2.944, 4.644], [10.404, 7.987, 9.682], [8.768, 0.619, 10.189], [8.057, 8.757, 1.768], [1.954, 2.065, 9.06], [3.335, 0.982, 0.685], [5.983, 5.441, 6.21], [3.971, 7.147, 8.113], [6.024, 9.879, 10.294], [10.788, 4.568, 9.571], [2.229, 7.348, 0.405], [0.879, 7.564, 6.151], [4.16, 4.333, 10.574], [4.93, 8.351, 2.789], [7.094, 5.904, 9.982], [2.044, 4.649, 7.039], [8.763, 8.134, 4.699], [6.5, 2.41, 0.756], [9.823, 2.927, 1.941], [10.205, 6.26, 1.465], [9.062, 5.802, 7.24], [9.575, 2.48, 7.221], [6.464, 5.257, 2.372], [1.673, 1.365, 5.928]]}}, "structure_relaxed_by_dft": {"cubic_cell_side_angstrom": 11.013, "positions_angstrom": {"Al": [[3.548, 9.492, 5.756], [1.425, 1.814, 2.785]], "Ba": [[2.868, 4.735, 3.003], [5.572, 1.445, 7.588], [0.808, 9.418, 2.74]], "Hf": [[9.849, 10.057, 7.417], [2.322, 9.839, 9.183], [10.71, 4.623, 4.657], [4.22, 0.787, 3.804], [9.6, 0.405, 4.606]], "O": [[0.553, 3.408, 3.261], [1.907, 0.424, 7.841], [2.651, 0.252, 2.465], [10.159, 6.61, 5.418], [0.051, 5.574, 7.689], [7.938, 10.172, 0.291], [8.556, 2.125, 0.497], [2.771, 2.717, 7.176], [0.608, 8.898, 7.917], [5.087, 4.044, 1.426], [5.151, 1.126, 1.753], [10.522, 9.216, 5.441], [8.323, 1.518, 5.866], [4.622, 9.717, 4.271], [2.237, 8.511, 5.094], [9.549, 4.937, 2.989], [1.093, 8.927, 10.597], [7.354, 3.342, 2.407], [3.162, 8.431, 1.83], [1.455, 5.548, 5.241], [9.065, 4.153, 5.798], [10.965, 2.477, 9.034], [9.502, 7.616, 2.905], [0.571, 0.748, 4.171], [1.934, 4.237, 9.177], [8.751, 0.884, 8.237], [5.361, 7.589, 6.675], [3.386, 0.243, 5.662], [9.144, 6.143, 9.59], [0.963, 6.734, 2.083], [10.687, 0.668, 6.499], [1.806, 0.51, 10.367], [5.969, 8.886, 1.162], [0.491, 6.399, 10.493], [8.875, 10.071, 3.296], [6.327, 10.051, 8.27], [3.015, 5.536, 0.542], [0.443, 3.203, 6.154], [2.168, 6.75, 7.545], [9.194, 7.974, 7.852], [9.096, 2.077, 3.677], [0.005, 1.398, 1.684], [5.799, 1.727, 4.517], [3.347, 8.045, 9.827], [4.123, 10.52, 10.229], [3.492, 9.187, 7.509], [6.669, 7.942, 9.581], [8.166, 9.673, 6.211], [6.445, 3.975, 10.395], [10.256, 4.355, 0.504], [7.688, 6.882, 5.87], [6.531, 3.561, 6.535], [9.861, 10.013, 9.462], [4.058, 5.236, 6.827], [7.529, 6.351, 1.026], [3.878, 2.357, 10.032], [4.889, 6.377, 2.929], [6.554, 4.87, 4.355], [9.58, 8.062, 0.5], [6.657, 0.971, 10.184], [9.069, 3.998, 8.408], [2.762, 2.188, 4.172], [7.005, 8.107, 3.452], [7.095, 5.919, 7.935], [4.92, 5.831, 9.485], [2.467, 2.606, 1.39]], "Zr": [[7.059, 8.351, 7.517], [7.373, 2.93, 4.646], [10.415, 7.992, 9.678], [8.784, 0.622, 10.199], [8.061, 8.749, 1.766], [1.952, 2.076, 9.061], [3.325, 0.96, 0.674], [5.987, 5.432, 6.217], [3.98, 7.165, 8.128], [6.034, 9.89, 10.294], [10.784, 4.568, 9.576], [2.223, 7.34, 0.411], [0.855, 7.624, 6.189], [4.16, 4.327, 10.576], [4.938, 8.342, 2.782], [7.089, 5.912, 9.986], [2.047, 4.679, 7.042], [8.765, 8.149, 4.702], [6.502, 2.409, 0.749], [9.82, 2.928, 1.954], [10.191, 6.256, 1.456], [9.069, 5.819, 7.241], [9.609, 2.487, 7.198], [6.481, 5.255, 2.386], [1.676, 1.376, 5.918]]}}, "run_times": ["melt and quench on the learned potential PET-MAD-S 1.6 (with VASP's single points, to correct its pressure), 6 runs (99 to 101 atoms): 5,591 to 9,181 s each on 4 vCPUs (AMD EPYC).", "r²SCAN+rVV10 relaxation in VASP, 6 runs (99 to 101 atoms): 296 to 1,004 s each on 16 vCPUs (AMD EPYC, Intel Xeon).", "r²SCAN response to a field in VASP, 4 runs (99 to 101 atoms): 1,235 to 3,524 s each on 16 vCPUs (AMD EPYC, Intel Xeon).", "r²SCAN+rVV10 force constants in VASP, 4 runs (99 to 101 atoms): 612 to 1,666 s each on 16 vCPUs (AMD EPYC).", "r²SCAN+rVV10 elastic constants in VASP, 6 runs (99 to 101 atoms): 899 to 2,814 s each on 16 vCPUs (AMD EPYC, Intel Xeon).", "HSE06 levels in VASP, 4 runs (99 to 101 atoms): 208 to 420 s each on 16 vCPUs (AMD EPYC, Intel Xeon).", "r²SCAN optical spectrum in VASP, 4 runs (99 to 101 atoms): 786 to 1,373 s each on 16 vCPUs (AMD EPYC).", "r²SCAN response to a field in VASP (again, by damped steps, as the Born charges had missed their sum rule) (101 atoms): 3,836 s on 16 vCPUs (AMD EPYC)."]}